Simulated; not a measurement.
{"formula": "CeCoIn5", "space_group": "P4/mmm", "property": "phonon spectrum", "method": {"name": "harmonic phonons by finite displacements in r²SCAN", "program": "The DFT code for the forces and phonopy 4.13 for the interpolation, with our own scripts for the force constants and sums", "known_error": "Our tests against measurement had no spectrum whose electrons changed their state."}, "notes": ["The remaining notes are on the crystal's structure and ground state.", "r²SCAN leaves the 4f electron of trivalent Ce at the Fermi level, which can make an insulator a metal. A partly filled 4f shell has several states in r²SCAN, and a calculation can end in one that is up to 0.1 eV per atom above the lowest.", "r²SCAN can give a metal moments that are too large, or that the real one lacks, and can choose the wrong order."], "caution": "Some of these results are doubtful; see the notes after them.", "structure": {"cell": {"a": 4.635, "c": 7.492}, "sites": [["Ce", "1a", 0, 0, 0], ["Co", "1b", 0, 0, 0.5], ["In", "1c", 0.5, 0.5, 0], ["In", "4i", 0, 0.5, 0.3089]], "relaxed_in": "r²SCAN", "starting_structure": "a measured one from the Crystallography Open Database"}, "values": {"has_imaginary_modes": null, "highest_frequency_cm-1": null, "mean_frequency_cm-1": null, "zero_point_energy_meV_per_atom": null, "vibrational_entropy_J_per_K_mol_atoms": null, "isochoric_heat_capacity_J_per_K_mol_atoms": null}, "ground_state": {"method": "r²SCAN", "program": "dft", "energy_above_hull_meV_per_atom": 0, "magnetic_order": "antiferromagnetic"}, "notes_on_the_results": {"notes": ["The spectrum isn't settled, since shifts of the atoms by about 0.003 Å changed the energy or the moments by more than harmonic forces allow.", "So the following numbers, which the forces give all the same, don't count as values. They may be far off, and show neither that the crystal is stable nor that it would distort. They were found by frozen waves at 8 distinct wavevectors, interpolated by phonopy from a superlattice that is at least 13 Å across. The lowest mode is 40 cm⁻¹ at Z.", "At Γ the optical modes are at 66 (×2), 84, 84, 89 (×2), 103 (×2), 120 (×2), 128, 155, 156 (×2), 158, 165 and 188 (×2) cm⁻¹. The whole spectrum's top is 196 cm⁻¹.", "On the zone's boundary, where a wave doubles the cell, the lowest mode at each point is 40 cm⁻¹ at Z, 42 cm⁻¹ at M, 44 cm⁻¹ at A, 55 cm⁻¹ at X and 61 cm⁻¹ at R. The softest has 83% of its kinetic energy on In and 17% on Ce, and moves the atoms mostly perpendicular to c. In moves furthest.", "The sums over the zone give a mean frequency of 114 cm⁻¹, a zero-point energy of 21.2 meV per atom, and at 298 K an entropy of 42.1 and a heat capacity of 24.2 J/(K·mol of atoms)."]}, "run_times": {"this_property": ["r²SCAN single point, 30 runs (spin-polarised): from 64 s (14 atoms, 288 k-points) to 65 min (28 atoms, 144 k-points) on 16 vCPUs (Intel Xeon), summing to 12 h.", "r²SCAN single point (28 atoms, 144 k-points, spin-polarised): 7.6 min on 32 vCPUs (Intel Xeon).", "r²SCAN single point, with its SCF unconverged (28 atoms, 144 k-points, spin-polarised): 41 min on 16 vCPUs (Intel Xeon).", "phonopy, phonon spectrum and thermal properties from given force constants (7 atoms): 2 s on 4 vCPUs (AMD EPYC).", "Together these used 205 vCPU-hours."]}}